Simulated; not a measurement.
{"material": "amorphous SiO₂/largely crystalline HfO₂ with an oxide layer of 50% La and 50% Lu, at 10.9×10¹⁴ cations/cm²", "family": "thinner and thicker dipole layers between amorphous silica and largely crystalline hafnia", "design": {"dopant": "La", "codopant": "Lu", "share": 50, "cations": 12}, "added_cations_1e14_per_cm2": {"La": 5.44, "Lu": 5.44}, "method": "Learned potentials made this structure. NEP89 quenched the two films, and PET-MAD relaxed them, and then, with every mass set to 25 u, melted the middle of the stack at 5000 K, held it at 3200 K for 4.5 ps, cooled it to 1400 K in 9 ps and then to 100 K, and relaxed it. r²SCAN at 500 eV (PAW, Γ point, dipole correction) then relaxed it for up to 12 steps, towards 0.12 eV/Å. Atoms tagged 0 stayed where the potentials put them, and those tagged 2 moved as one body. The undoped stacks' and crystalline oxides' values were calculated beforehand in the DFT code, with the same PAW files. A threshold shift is the vacuum step of a blank, which is the same stack with a layer of HfO₂, less this stack's. The blank's layer has as many cations as this one. What HSE06 adds to the blank is taken from a blank with eight. No cell was tested for whether bonds still join the silica to the hafnia.", "check_against_measurements": "At this dose the method failed its check. With La, Al and Y, mean shifts from the blank were 0.37 V off, where predicting no shift gives 0.29, though the three came out in the measured order. From the stack with no layer, which wasn't the check's zero, they were 0.20 V off. The measured values were interpolated or scaled from other doses, and the other elements and quantities are unchecked at this one. Measured with La alone, in other stacks: −55 mV for each 10¹⁴/cm² (Suarez-Segovia et al., IEEE Electron Device Letters), and −0.35 V from a cap of unknown dose (Sato et al., VLSI Symposium 2008). No measured shift was compared for Lu.", "limits": "There is no silicon channel, gate metal or fixed charge, and the layer was put at the interface by hand. The potentials have no explicit long-range electrostatics. PET-MAD's energies favour large dipoles more than r²SCAN's do, so it probably exaggerates differences between layers. The slab's free faces can set its gap. The melt's height is fixed by an assumed volume for each oxide, which the added thickness mostly repeats.", "note": "This is one small glass. Its step scatters from glass to glass by 0.6 to 1.2 V, depending on the layer, so only the mean of many is a prediction. A state's shares are as the DFT code divides it among the atoms, and another division would give other shares.", "zero_of_the_shifts": "The blank only adds HfO₂ to HfO₂, which should shift nothing, yet its vacuum step lies 0.41 ± 0.05 V from that of the stack with no layer, for an unknown cause. So the zero of these shifts is unsure by about that much, and those from the blank were mostly more negative than the measured ones.", "threshold_shift_of_all_cells_V": {"mean": -0.626, "standard_error": 0.07, "cells": 127, "mean_from_the_stack_with_no_layer": -0.213}, "r2SCAN": {"vacuum_step_hafnia_less_silica_eV": -0.034, "slab_gap_eV": 4.128, "highest_filled_state_shares": {"O": 0.95, "Si": 0.0, "Hf": 0.05, "Lu": 0.0, "La": 0.0}, "lowest_empty_state_shares": {"O": 0.6, "Si": 0.14, "Hf": 0.01, "Lu": 0.03, "La": 0.22}, "threshold_shift_V": -1.015, "largest_force_left_eV_per_angstrom": 0.375, "dopants": {"La": {"effective_coordination_number": 5.3, "oxygen_bond_angstrom": 2.42, "share_of_its_oxygens_on_Si": 0.36, "share_of_its_oxygens_on_Hf": 0.57}, "Lu": {"effective_coordination_number": 5.24, "oxygen_bond_angstrom": 2.225, "share_of_its_oxygens_on_Si": 0.56, "share_of_its_oxygens_on_Hf": 0.48}}, "Si_O_Si_bridges": 40, "oxygens_on_one_Si": 16, "O_O_bonds": 0}, "structure_from_the_learned_potentials": {"cell_angstrom": [10.5, 10.5, 31.0], "elements": "O O Si O O Si O O O O Si Si O Si O O Si Si Si O Si O O O Si Si O O O O Si Si O O O O Si O O O O O Si O Si Si O Si O O O O Si O O O O O O O O Si O Si Si Si O O Si O O O O O Hf O O O O O O Hf Hf Hf Hf O Hf Hf O O O O O O O Hf O Hf O O O O O O Hf O Hf Hf O O Hf O Hf O O O O O Hf Hf Hf O O Hf O O O Hf O O O Hf Hf O O Hf O O O O Hf Hf O O O O Lu Lu O O La La O Lu O Lu La La O O Lu O O O O La O O O O O La O Lu", "tags": "100111001101111001110010100101000110100000010100001100010110011111110101211221212111122111112222212112211222112221221111111122221112212212112222111111111111111111111111111111", "positions_angstrom": [[0.295, 6.696, 13.321], [4.109, 6.675, 7.547], [1.584, 4.051, 8.071], [9.151, 7.732, 11.338], [6.581, 3.931, 11.017], [1.538, 2.854, 13.559], [2.352, 7.379, 5.794], [8.678, 5.124, 7.688], [3.318, 2.175, 10.082], [9.436, 10.414, 12.038], [1.629, 8.667, 6.515], [8.166, 3.643, 11.231], [1.651, 7.956, 10.835], [1.396, 9.044, 9.657], [5.409, 8.783, 12.4], [1.655, 8.47, 8.141], [7.398, 9.168, 8.604], [5.11, 7.228, 12.624], [9.176, 9.287, 10.884], [4.437, 1.041, 16.023], [3.836, 0.393, 6.372], [2.869, 3.189, 7.603], [7.978, 8.505, 13.787], [0.127, 3.354, 7.906], [3.041, 0.655, 15.27], [7.943, 5.652, 6.324], [7.91, 9.407, 5.504], [10.359, 9.526, 9.791], [6.96, 10.434, 7.684], [3.589, 6.896, 13.076], [5.672, 6.67, 7.967], [6.789, 10.482, 6.063], [5.194, 10.15, 5.822], [2.309, 10.35, 9.781], [6.044, 6.534, 13.777], [5.534, 3.272, 6.729], [7.88, 4.34, 15.824], [0.074, 8.82, 6.027], [6.182, 8.06, 8.663], [6.534, 6.389, 6.636], [7.602, 4.289, 5.451], [2.514, 9.981, 6.12], [3.943, 3.288, 6.373], [4.801, 0.168, 10.64], [9.007, 8.393, 6.23], [4.661, 10.248, 12.268], [3.984, 0.674, 7.978], [2.973, 6.073, 6.541], [8.116, 2.613, 7.354], [3.692, 1.853, 5.619], [0.186, 1.97, 13.341], [1.74, 4.279, 9.707], [9.042, 3.619, 8.202], [3.614, 4.779, 5.719], [7.008, 1.477, 5.418], [5.732, 6.475, 11.289], [8.846, 6.849, 5.677], [2.08, 3.473, 12.127], [8.863, 3.418, 9.778], [8.65, 8.45, 7.828], [5.913, 5.393, 8.935], [3.669, 0.665, 9.592], [8.584, 0.899, 14.371], [9.266, 1.241, 12.934], [2.851, 3.542, 10.699], [5.581, 5.084, 10.496], [8.878, 4.927, 11.868], [4.074, 4.576, 10.788], [7.038, 2.917, 6.188], [7.798, 9.637, 10.081], [1.665, 5.462, 7.293], [5.417, 0.734, 13.325], [0.431, 6.022, 25.575], [1.242, 4.099, 14.543], [0.053, 2.334, 19.915], [8.071, 7.763, 23.566], [5.351, 0.768, 23.762], [0.975, 8.332, 21.313], [8.116, 2.511, 25.521], [3.822, 0.688, 19.691], [0.426, 2.522, 25.58], [8.884, 9.324, 15.204], [10.445, 9.345, 20.056], [7.938, 7.638, 21.375], [0.336, 5.904, 15.269], [0.424, 9.525, 25.582], [6.824, 4.262, 25.148], [2.758, 7.541, 21.379], [3.591, 4.219, 16.903], [5.74, 9.39, 18.143], [4.144, 4.192, 19.536], [3.64, 7.96, 19.616], [8.072, 4.26, 23.563], [8.116, 9.508, 25.527], [5.351, 4.268, 23.758], [1.573, 7.773, 25.153], [0.101, 0.77, 23.764], [2.827, 0.958, 21.395], [2.821, 7.779, 23.566], [2.026, 5.821, 20.45], [7.076, 2.831, 20.936], [8.071, 0.76, 23.568], [5.351, 7.771, 23.76], [9.455, 2.438, 21.876], [3.198, 4.331, 21.281], [0.099, 7.772, 23.766], [4.236, 2.518, 24.047], [6.822, 7.763, 25.151], [3.75, 9.579, 21.821], [7.361, 5.667, 20.312], [1.571, 0.772, 25.156], [8.121, 6.007, 25.521], [9.487, 2.517, 24.05], [0.674, 2.36, 18.058], [5.675, 2.516, 25.575], [2.867, 9.524, 25.526], [8.888, 3.122, 16.087], [8.765, 8.168, 19.604], [8.414, 4.335, 21.421], [7.955, 0.967, 21.395], [7.451, 0.142, 18.106], [4.024, 2.509, 21.966], [9.33, 10.476, 17.072], [4.994, 9.438, 20.034], [2.822, 4.271, 23.562], [2.872, 6.023, 25.516], [2.869, 2.526, 25.524], [9.489, 6.017, 24.049], [8.954, 9.555, 21.813], [6.487, 3.758, 15.155], [4.076, 6.026, 21.988], [9.485, 9.52, 24.053], [6.82, 0.763, 25.153], [0.831, 8.448, 18.509], [5.678, 6.016, 25.572], [4.239, 6.019, 24.044], [9.54, 4.085, 19.76], [0.101, 4.267, 23.764], [9.264, 6.097, 21.986], [1.02, 0.515, 20.573], [1.576, 4.27, 25.151], [4.234, 9.52, 24.051], [5.674, 9.516, 25.579], [2.822, 0.777, 23.569], [3.154, 9.507, 15.176], [6.149, 8.283, 21.157], [1.146, 8.943, 16.484], [1.986, 8.421, 13.414], [9.082, 0.8, 19.652], [6.721, 1.832, 17.593], [6.342, 3.825, 18.915], [9.378, 6.211, 18.405], [7.548, 5.08, 17.26], [8.149, 6.61, 13.136], [4.548, 6.988, 16.562], [10.295, 1.652, 16.22], [2.823, 6.124, 18.161], [3.058, 2.306, 18.023], [1.852, 0.755, 16.408], [0.321, 9.641, 14.625], [6.42, 1.494, 15.058], [1.883, 2.854, 20.592], [0.666, 5.47, 17.229], [3.1, 10.003, 12.579], [6.646, 0.238, 20.1], [0.377, 6.088, 11.19], [2.655, 1.846, 14.195], [1.887, 7.176, 15.461], [8.348, 2.318, 12.132], [9.742, 7.665, 16.158], [8.73, 5.416, 14.892], [4.382, 5.323, 15.072], [6.992, 10.002, 16.022], [5.096, 8.975, 16.199]]}, "structure_after_r2SCAN": {"cell_angstrom": [10.5, 10.5, 31.0], "elements": "O O Si O O Si O O O O Si Si O Si O O Si Si Si O Si O O O Si Si O O O O Si Si O O O O Si O O O O O Si O Si Si O Si O O O O Si O O O O O O O O Si O Si Si Si O O Si O O O O O Hf O O O O O O Hf Hf Hf Hf O Hf Hf O O O O O O O Hf O Hf O O O O O O Hf O Hf Hf O O Hf O Hf O O O O O Hf Hf Hf O O Hf O O O Hf O O O Hf Hf O O Hf O O O O Hf Hf O O O O Lu Lu O O La La O Lu O Lu La La O O Lu O O O O La O O O O O La O Lu", "tags": "100111001101111001110010100101000110100000010100001100010110011111110101211221212111122111112222212112211222112221221111111122221112212212112222111111111111111111111111111111", "positions_angstrom": [[0.54, 6.707, 13.148], [4.109, 6.675, 7.547], [1.584, 4.051, 8.071], [9.189, 7.764, 11.171], [6.592, 3.832, 10.951], [1.61, 2.887, 13.49], [2.352, 7.379, 5.794], [8.678, 5.124, 7.688], [3.357, 2.261, 10.042], [9.572, 10.498, 11.884], [1.629, 8.667, 6.515], [8.193, 3.646, 11.189], [1.656, 8.089, 10.827], [1.401, 9.132, 9.622], [5.459, 8.811, 12.032], [1.655, 8.47, 8.141], [7.398, 9.168, 8.604], [5.121, 7.359, 12.586], [9.22, 9.339, 10.793], [4.488, 1.286, 15.847], [3.836, 0.393, 6.372], [2.869, 3.189, 7.603], [8.18, 8.576, 13.447], [0.127, 3.354, 7.906], [3.176, 0.708, 15.118], [7.943, 5.652, 6.324], [7.91, 9.407, 5.504], [10.358, 9.594, 9.655], [6.96, 10.434, 7.684], [3.611, 6.946, 12.888], [5.672, 6.67, 7.967], [6.789, 10.482, 6.063], [5.194, 10.15, 5.822], [2.292, 10.452, 9.74], [5.968, 7.068, 13.97], [5.534, 3.272, 6.729], [7.941, 4.397, 15.463], [0.074, 8.82, 6.027], [6.182, 8.06, 8.663], [6.534, 6.389, 6.636], [7.602, 4.289, 5.451], [2.514, 9.981, 6.12], [3.943, 3.288, 6.373], [4.871, 0.281, 10.527], [9.007, 8.393, 6.23], [4.748, 10.303, 12.127], [3.984, 0.674, 7.978], [2.973, 6.073, 6.541], [8.116, 2.613, 7.354], [3.692, 1.853, 5.619], [0.247, 2.001, 13.312], [1.784, 4.342, 9.673], [9.042, 3.619, 8.202], [3.614, 4.779, 5.719], [7.008, 1.477, 5.418], [5.964, 6.317, 11.52], [8.846, 6.849, 5.677], [2.075, 3.547, 12.055], [8.893, 3.36, 9.757], [8.65, 8.45, 7.828], [5.913, 5.393, 8.935], [3.67, 0.739, 9.57], [8.664, 0.833, 14.243], [9.348, 1.26, 12.848], [2.888, 3.617, 10.67], [5.648, 5.056, 10.514], [8.854, 5.006, 11.708], [4.108, 4.659, 10.795], [7.038, 2.917, 6.188], [7.804, 9.68, 10.058], [1.665, 5.462, 7.293], [5.546, 0.705, 13.203], [0.156, 6.149, 25.2], [1.361, 4.119, 14.486], [-0.129, 2.425, 19.586], [7.796, 7.89, 23.191], [5.076, 0.895, 23.386], [0.708, 8.448, 21.009], [7.841, 2.638, 25.145], [3.663, 0.764, 19.328], [0.151, 2.649, 25.205], [8.948, 9.278, 15.007], [10.236, 9.466, 19.718], [7.709, 7.807, 21.0], [0.363, 5.98, 15.095], [0.149, 9.651, 25.206], [6.548, 4.389, 24.773], [2.498, 7.669, 21.015], [3.829, 4.153, 16.674], [5.635, 9.325, 17.766], [3.973, 4.348, 19.251], [3.38, 8.081, 19.234], [7.796, 4.387, 23.187], [7.84, 9.635, 25.151], [5.075, 4.394, 23.383], [1.298, 7.9, 24.777], [-0.174, 0.897, 23.389], [2.655, 1.043, 21.036], [2.546, 7.906, 23.19], [1.784, 5.932, 20.113], [6.871, 2.925, 20.467], [7.796, 0.886, 23.193], [5.075, 7.898, 23.385], [9.212, 2.55, 21.514], [2.966, 4.453, 20.949], [-0.176, 7.899, 23.39], [3.96, 2.645, 23.672], [6.547, 7.89, 24.776], [3.552, 9.678, 21.452], [7.186, 5.711, 19.802], [1.296, 0.899, 24.78], [7.845, 6.134, 25.146], [9.212, 2.644, 23.674], [0.507, 2.404, 17.739], [5.399, 2.643, 25.2], [2.592, 9.651, 25.15], [8.868, 3.11, 15.628], [8.496, 8.386, 19.196], [8.171, 4.44, 21.012], [7.716, 1.099, 21.024], [7.415, 0.048, 17.832], [3.802, 2.619, 21.605], [9.408, 10.418, 16.869], [4.806, 9.492, 19.606], [2.547, 4.397, 23.187], [2.597, 6.15, 25.141], [2.594, 2.652, 25.148], [9.214, 6.143, 23.674], [8.715, 9.661, 21.461], [6.511, 3.87, 14.802], [3.823, 6.167, 21.624], [9.21, 9.646, 23.677], [6.545, 0.89, 24.777], [0.64, 8.407, 18.283], [5.403, 6.143, 25.197], [3.964, 6.146, 23.668], [9.439, 4.208, 19.463], [-0.174, 4.394, 23.389], [8.968, 6.235, 21.588], [0.851, 0.607, 20.221], [1.301, 4.397, 24.775], [3.959, 9.647, 23.675], [5.398, 9.642, 25.203], [2.546, 0.904, 23.193], [3.331, 9.552, 15.038], [5.886, 8.277, 20.746], [1.193, 9.028, 16.357], [2.011, 8.488, 13.271], [8.908, 0.878, 19.343], [6.848, 1.783, 17.242], [6.162, 3.973, 18.405], [9.372, 6.318, 18.203], [7.642, 5.12, 16.9], [7.977, 6.679, 12.882], [4.591, 6.8, 16.42], [10.266, 1.619, 15.916], [2.786, 6.168, 17.875], [2.894, 2.406, 17.783], [1.896, 0.779, 16.173], [0.407, 9.643, 14.453], [6.512, 1.541, 14.959], [1.718, 2.94, 20.198], [0.644, 5.435, 17.0], [3.198, 10.047, 12.447], [6.466, 0.255, 19.751], [0.404, 6.153, 11.061], [2.754, 1.85, 13.983], [1.931, 7.237, 15.39], [8.412, 2.369, 12.131], [9.759, 7.624, 15.926], [8.765, 5.483, 14.535], [4.388, 5.206, 14.84], [7.077, 9.888, 15.788], [5.261, 8.652, 15.767]]}, "run_times": ["melt and quench of 2 cells with the learned potential PET-MAD, 64 runs (174 atoms): 2,757 to 5,370 s each on 4 vCPUs (AMD EPYC, Intel Xeon).", "r²SCAN relaxation, 128 runs (174 atoms): 119 to 1,285 s each on 16 vCPUs (AMD EPYC, Intel Xeon).", "HSE06 single point, 3 runs (174 atoms): 583 to 1,109 s each on 16 vCPUs (AMD EPYC, Intel Xeon)."]}